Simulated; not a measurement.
{"material": "amorphous Co₅₆B₃₅Si₉", "nominal_atomic_percent": {"B": 35.0, "Co": 56.0, "Si": 9.0}, "how_its_cells_were_made": "The learned potential PET-OMat-S 1.0 cooled 4 melts of about 100 atoms (starting temperature 2400 to 2600 K) at 65 to 73 K/ps, with its pressure corrected to DFT's, to 45% of their starting temperature, and then to 300 K in a few ps. VASP, in r²SCAN at one k-point, with collinear spin from a ferromagnetic start, then relaxed each glass's atoms and volume at 0 K. So fast a quench leaves more disorder than a real glass has, and the composition may really crystallise or unmix.", "cell": "Number 1 of 4. One cell's values scatter about the glass's.", "atoms_in_the_cell": {"B": 35, "Co": 55, "Si": 9}, "structure": {"method": "A learned potential's quench, relaxed in r²SCAN by VASP.", "cubic_cell_side_angstrom": 9.585, "positions_angstrom": {"B": [[4.0, 5.81, 4.54], [6.33, 7.13, 6.15], [6.45, 4.09, 5.43], [0.24, 0.0, 9.1], [0.6, 4.67, 5.86], [0.73, 4.54, 1.85], [1.76, 9.53, 4.37], [2.41, 2.36, 8.44], [7.8, 1.85, 2.39], [1.64, 2.99, 2.54], [9.04, 2.33, 3.87], [8.47, 9.26, 5.67], [8.74, 7.06, 1.24], [4.65, 3.49, 6.24], [2.93, 5.45, 7.34], [4.56, 7.9, 1.39], [9.55, 3.94, 9.5], [3.79, 9.51, 7.99], [7.78, 4.76, 8.95], [1.23, 5.75, 4.5], [8.39, 6.41, 9.27], [3.91, 2.5, 4.8], [5.63, 2.78, 9.07], [4.57, 0.11, 6.3], [7.69, 1.29, 6.16], [7.19, 5.51, 6.34], [1.02, 3.0, 5.72], [0.51, 8.67, 6.62], [7.95, 2.22, 7.64], [4.17, 8.37, 3.1], [1.42, 1.98, 7.04], [6.78, 8.46, 7.77], [1.05, 8.39, 2.99], [1.4, 5.88, 8.11], [3.33, 6.81, 6.06]], "Co": [[8.39, 8.57, 2.56], [2.71, 7.32, 8.3], [3.53, 2.3, 2.44], [0.2, 8.13, 4.71], [9.38, 2.84, 1.78], [8.44, 0.25, 7.67], [6.48, 9.18, 5.88], [2.56, 9.56, 2.56], [4.04, 1.56, 9.43], [2.51, 7.29, 4.04], [6.31, 5.84, 4.52], [0.33, 7.69, 8.33], [2.53, 4.93, 2.78], [3.09, 8.93, 0.31], [4.02, 0.5, 4.39], [8.31, 5.03, 1.35], [0.71, 8.43, 1.04], [0.31, 0.73, 3.02], [2.07, 2.03, 4.28], [5.43, 8.64, 9.37], [5.9, 1.05, 7.79], [4.48, 6.37, 2.69], [1.34, 6.63, 6.28], [5.86, 2.11, 5.56], [8.78, 5.81, 5.06], [8.69, 0.79, 0.9], [6.49, 6.96, 1.23], [2.67, 8.77, 6.05], [1.76, 0.28, 7.91], [0.83, 5.89, 0.34], [8.26, 7.53, 6.59], [9.01, 5.38, 7.55], [0.28, 2.09, 8.75], [7.41, 3.57, 3.52], [0.45, 6.44, 2.78], [2.73, 4.38, 5.43], [6.57, 3.75, 7.44], [0.53, 3.95, 3.92], [5.9, 4.68, 0.08], [7.9, 8.38, 9.5], [4.84, 4.02, 3.99], [3.98, 3.79, 8.19], [1.99, 3.45, 0.55], [0.42, 0.94, 5.67], [7.74, 0.88, 4.2], [4.84, 5.48, 6.43], [1.47, 3.95, 7.6], [7.69, 2.87, 9.5], [8.47, 3.2, 5.81], [4.78, 7.69, 4.86], [4.85, 0.25, 1.92], [6.72, 6.41, 8.13], [5.81, 2.71, 1.52], [4.81, 7.94, 7.22], [3.55, 1.76, 6.72]], "Si": [[7.83, 6.53, 3.15], [6.54, 0.83, 0.47], [1.62, 1.2, 0.89], [4.02, 4.18, 1.18], [6.16, 4.93, 2.27], [4.55, 6.13, 8.71], [2.53, 7.06, 1.6], [5.77, 1.7, 3.42], [6.31, 8.73, 3.49]]}}, "density": {"method": "The volume that VASP's r²SCAN gave after the learned potential's quench.", "known_error": "Against 31 measured amorphous metals it was 3% high on average, and its root-mean-square error in a change was 9%.", "g_per_cm3": 7.3}}